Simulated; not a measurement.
{"formula": "K2EuSi4O10F", "space_group": "P2_1/m", "property": "orbital make-up of the electronic states", "method": {"name": "r²SCAN, with Löwdin's projections of the states", "program": "our DFT code", "known_error": "In our tests on 61 crystals, our DFT code and VASP agreed within 0.05 eV on a centre and 1 point on a share nine times in ten, but another choice of orbitals often changes a share by 10 to 60% of itself, and typically moves a centre by 0.1 eV, or by 0.3 for an early metal's d and 0.7 for a metal's p."}, "notes": ["Our DFT code projects the states on free atoms' orbitals, made orthogonal by Löwdin's method, and our own script averages over energy, so counts and shares are approximate.", "A shell's centre is the mean energy of the middle 80% of its filled states, over all its element's atoms, and its marks are the means around their 10% and 90% points. Its count includes its share of the bonds, so a formally empty shell has one too.", "What a shell has below the lowest energy that is counted, as in the 2s bands of N, O and F, is left out, so its count can be short.", "Energies are from the valence-band top, and states are counted down to −12 eV, or −17 for K 3p. A shell may have gaps between its marks, so its centre is a mean and needn't be a level. Weight in a distant band can pull a mark far out, and the centre too.", "The shares of the highest filled and the lowest empty state are means over any states that are degenerate with them. Those within 0.3 eV can differ, since a flatter band nearby can outweigh that state.", "The rest of the states lies in shells that aren't named, such as most elements' outer s, or in no orbital, as between the atoms. Most metals' empty p shells aren't projected on, so their neighbours' counts and shares take in part of that weight.", "The d shell of Eu is wide enough to take in part of the neighbours' states, so its weight in the filled states can be too high.", "These states are calculated without spin–orbit coupling, which would split Eu 4f.", "The remaining notes are on the crystal's structure and ground state.", "r²SCAN puts Eu's filled 4f levels too high, which narrows the gap of a compound of divalent Eu or closes it, and its volume can be 5% too small. It also binds trivalent Eu too weakly, by about 0.6 eV for each Eu atom beyond its usual error, in our test against measurement.", "Beside the open 4f shell of trivalent Ce, Eu or Yb, the gap in r²SCAN usually opens at the 4f levels, and was 4 to 8 times too narrow in our tests on five oxides.", "r²SCAN can choose the wrong magnetic order, or give one to a crystal that really has none."], "caution": "The crystal's structure or ground state is in some doubt; see the notes after the results.", "structure": {"cell": {"a": 11.667, "b": 8.538, "c": 11.836, "beta": 113.06}, "sites": [["K", "2e", 0.0095, 0.25, 0.4702], ["K", "2e", 0.0917, 0.25, 0.0823], ["K", "2e", 0.4686, 0.25, 0.0351], ["K", "2e", 0.5635, 0.25, 0.4434], ["Eu", "4f", 0.2893, 0.0054, 0.713], ["Si", "4f", 0.0069, 0.0705, 0.7553], ["Si", "4f", 0.2172, 0.5711, 0.9691], ["Si", "4f", 0.2522, 0.0722, 0.3813], ["Si", "4f", 0.3894, 0.5639, 0.2341], ["O", "2e", 0.2914, 0.25, 0.3566], ["O", "2e", 0.5862, 0.25, 0.7763], ["O", "2e", 0.8363, 0.25, 0.0369], ["O", "2e", 0.9556, 0.25, 0.7452], ["O", "4f", 0.0806, 0.0366, 0.6699], ["O", "4f", 0.0929, 0.0383, 0.9014], ["O", "4f", 0.1124, 0.0466, 0.2751], ["O", "4f", 0.2558, 0.0465, 0.5144], ["O", "4f", 0.2678, 0.5113, 0.1119], ["O", "4f", 0.3186, 0.5543, 0.9117], ["O", "4f", 0.3505, 0.5422, 0.3527], ["O", "4f", 0.4931, 0.5397, 0.7526], ["F", "2e", 0.332, 0.25, 0.79], ["F", "2e", 0.7537, 0.25, 0.3474]], "relaxed_in": "r²SCAN", "starting_structure": "a measured one from the Crystallography Open Database"}, "values": {"filled_shells": {"K 3p": {"electrons_per_atom": 6.0, "centre_eV": -11.82, "lower_mark_eV": -11.9, "upper_mark_eV": -11.7}, "Eu 5d": {"electrons_per_atom": 1.1, "centre_eV": -3.27, "lower_mark_eV": -4.9, "upper_mark_eV": -1.4}, "Eu 4f": {"electrons_per_atom": 6.2, "centre_eV": -0.68, "lower_mark_eV": -1.8, "upper_mark_eV": -0.1}, "Si 3p": {"electrons_per_atom": 0.9, "centre_eV": -5.14, "lower_mark_eV": -7.9, "upper_mark_eV": -2.3}, "O 2p": {"electrons_per_atom": 5.1, "centre_eV": -3.19, "lower_mark_eV": -7.0, "upper_mark_eV": -1.2}, "F 2p": {"electrons_per_atom": 5.6, "centre_eV": -3.65, "lower_mark_eV": -4.4, "upper_mark_eV": -2.9}}, "shares_within_0.3_eV_of_the_valence_band_top_percent": {"Eu 4f": 85, "O 2p": 12, "F 2p": 2, "the rest": 2}, "shares_within_0.3_eV_of_the_conduction_band_bottom_percent": {"Eu 4f": 88, "O 2p": 9, "F 2p": 1, "the rest": 2}, "shares_of_the_highest_filled_state_percent": {"Eu 4f": 82, "O 2p": 13, "F 2p": 3, "the rest": 2}, "shares_of_the_lowest_empty_state_percent": {"Eu 4f": 88, "O 2p": 9, "the rest": 2}, "other_spins_edge_below_the_valence_band_top_eV": 0.91, "other_spins_edge_above_the_conduction_band_bottom_eV": 3.72, "top_and_bottom_have_opposite_spins": false}, "ground_state": {"method": "r²SCAN", "program": "our DFT code", "energy_above_hull_meV_per_atom": 0, "magnetic_order": "ferromagnetic", "kind_of_order_is_decided_in_this_method": false}, "notes_on_the_results": {"notes": ["The highest energy at which K 3p holds most of the states is −11.65 eV, and the next band begins 1.95 eV above that.", "The remaining notes are on the crystal's structure and ground state.", "Its Eu has a moment of about 6 μB, which marks it as trivalent, or nearly so. The real trivalent ion has no moment in its ground state, since its orbital moment, which is left out here, cancels its spin. r²SCAN also puts its one empty majority-spin 4f level at or just above the Fermi level, which closes any real gap or makes it far too narrow.", "The magnetic order is undecided, since the lowest states are too close to rank with confidence."]}, "run_times": {"this_property": ["Our DFT code, r²SCAN single point with density of states (72 atoms, 36 k-points, 210-point k-mesh for the density of states, spin-polarised): 16 min on 16 vCPUs (AMD EPYC)."]}}